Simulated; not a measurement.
{"formula": "Na2PdF6", "space_group": "P321", "property": "Bader charges", "method": {"name": "r²SCAN, with Bader's analysis of the density", "program": "our DFT code", "known_error": "In our tests on over 100 crystals, our DFT code's and VASP's mean charges of an element differed by 0.01 e in the median, and by about 0.3 e at most, in perchlorates, where our DFT code's match a calculation with all the electrons."}, "notes": ["A Bader charge is not an oxidation state: in a salt it's usually smaller, and in an alloy it also counts how the atoms share the space.", "Our own script averages the atoms' charges, and gives any maximum of the density on a bond between two like atoms of a non-metal or metalloid to those atoms.", "The remaining notes are on the crystal's structure and ground state.", "In our tests on compounds of Rh, Ir, Pd, Pt or Au with oxygen or a halogen, the gap in r²SCAN was typically 30 to 50% narrower than HSE06's, which may itself be too wide."], "structure": {"cell": {"a": 9.215, "c": 5.134}, "sites": [["Na", "3e", 0.3691, 0, 0], ["Na", "3f", 0.7034, 0, 0.5], ["Pd", "1a", 0, 0, 0], ["Pd", "2d", "1/3", "2/3", 0.5038], ["F", "6g", 0.0931, 0.1993, 0.7927], ["F", "6g", 0.1368, 0.5871, 0.7161], ["F", "6g", 0.221, 0.469, 0.2922]], "relaxed_in": "r²SCAN", "starting_structure": "a calculated one from the Materials Project"}, "values": {"mean_charges_e": {"Na": 0.91, "Pd": 1.9, "F": -0.62}, "mean_basin_volumes_Å3": {"Na": 8.3, "Pd": 10.4, "F": 16.3}}, "ground_state": {"method": "r²SCAN", "program": "our DFT code", "energy_above_hull_meV_per_atom": 0, "magnetic_order": "none"}, "run_times": {"this_property": ["Our DFT code, r²SCAN single point with Bader charges (27 atoms, 128 k-points): 27 s on 16 vCPUs (Intel Xeon)."]}}